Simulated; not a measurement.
{"formula": "MgCu5Au6", "space_group": "Immm", "property": "relaxed structure and formation energy", "method": {"name": "r²SCAN", "program": "our DFT code", "known_error": "On alloys and other crystals with few anions or none in our tests, it missed measured formation enthalpies by 0.05 eV per atom and volumes by 1.5% on average. Its competing phases and elements may have used any of our builds. Put on one zero, their energies agreed within 0.13 meV per atom in nine of ten, but about one magnetic run in fifty ended in another state."}, "notes": ["A learned potential took the relaxation's first steps, and DFT finished it. No distortion of lower symmetry was looked for, except any that an order of spins or orbitals brings, so the crystal may be unstable against one.", "The values with spin–orbit coupling rest on a further run, with no atom moved. All the others leave it out. In our tests on six compounds, our DFT code and VASP differed by 0.01 eV per atom on average in the coupling's effect on the formation energy.", "The hull is built from a list of measured and predicted phases of these elements, in the same method. Most of those were relaxed by a learned potential and then loosely by DFT, which in a few left the potential's cell as it was.", "In our tests the cohesive energies of 22 transition metals missed by 0.4 eV per atom on average, and a compound carries its elements' errors in proportion.", "The states at the Fermi level are averaged over about 0.1 eV.", "A label such as Cu1 counts that element's sites, in the structure's order.", "The formation energy is relative to hcp Mg, fcc Cu and fcc Au.", "Our list of phases has no other structure of this formula, so none was compared."], "values": {"formation_energy_eV_per_atom": -0.148, "energy_above_hull_meV_per_atom": 20, "cohesive_energy_eV_per_atom": 3.62, "band_gap_eV": 0.0, "states_at_fermi_level_per_eV_per_atom": 0.29, "unenhanced_sommerfeld_coefficient_mJ_per_K2_per_mol_of_atoms": 0.68, "density_g_per_cm3": 14.13, "volume_Å3_per_atom": 14.92, "magnetic_order": "none", "formation_energy_with_spin_orbit_eV_per_atom": -0.16, "band_gap_with_spin_orbit_eV": 0.0, "states_at_fermi_level_with_spin_orbit_per_eV_per_atom": 0.29, "dimensions_of_bonding": 3, "is_polar": false, "nearest_neighbours_Å": {"Cu–Au": 2.65, "Mg–Au": 2.75}, "neighbours": {"Mg": "8 Au (4 at 2.75 and 4 at 2.76 Å) and 4 Cu at 2.90 Å [cuboctahedron]", "Cu1": "8 Au (4 at 2.65 and 4 at 2.69 Å) and 4 Cu at 2.97 Å [distorted cuboctahedron]", "Cu2": "8 Au (6 at 2.68 and 2 at 2.69 Å) and 4 Cu (2 at 2.93 and 2 at 2.97 Å) [cuboctahedron]", "Cu3": "8 Au (2 at 2.70, 2 at 2.72 and 4 at 2.73 Å), 2 Mg at 2.90 Å and 2 Cu at 2.93 Å [cuboctahedron]", "Au1": "6 Cu (2 at 2.65, 2 at 2.69 and 2 at 2.72 Å), 2 Mg at 2.76 Å and 4 Au at 2.95 Å", "Au2": "7 Cu at 2.68 to 2.73 Å, 1 Mg at 2.75 Å and 4 Au (2 at 2.90 and 2 at 2.95 Å)"}, "lowest_mixture_of_other_formulas": [{"formula": "Cu3Au", "space_group": "Pm-3m", "share_of_atoms": 0.333, "formation_energy_eV_per_atom": -0.041, "structure_is_from": "the Materials Project"}, {"formula": "CuAu", "space_group": "P4/mmm", "share_of_atoms": 0.333, "formation_energy_eV_per_atom": -0.055, "structure_is_from": "the Materials Project"}, {"formula": "MgAu3", "space_group": "Cmcm", "share_of_atoms": 0.333, "formation_energy_eV_per_atom": -0.408, "structure_is_from": "the Materials Project"}], "energy_above_that_mixture_meV_per_atom": 20}, "structure": {"cell": {"a": 4.147, "b": 6.939, "c": 12.446}, "sites": [["Mg", "2a", 0, 0, 0], ["Cu", "2d", 0.5, 0, 0.5], ["Cu", "4i", 0, 0, 0.3292], ["Cu", "4j", 0.5, 0, 0.1629], ["Au", "4h", 0, 0.2381, 0.5], ["Au", "8l", 0, 0.256, 0.1684]], "relaxed_in": "r²SCAN", "before_relaxation": {"source": "a calculated one from the Alexandria database", "space_group": "Immm", "cell": {"a": 4.175, "b": 7.153, "c": 12.456}, "sites": [["Mg", "2a", 0, 0, 0], ["Cu", "2d", 0.5, 0, 0.5], ["Cu", "4i", 0, 0, 0.3293], ["Cu", "4j", 0.5, 0, 0.1638], ["Au", "4h", 0, 0.2397, 0.5], ["Au", "8l", 0, 0.2555, 0.1681]]}}, "notes_on_the_results": {"notes": ["No lower state came from starting with parallel spins."]}, "run_times": {"relaxation_and_ground_state": ["The learned potential PET-MAD, first guess at the structure, which DFT may not use (12 atoms): 9 s on 4 vCPUs (AMD EPYC).", "Our DFT code, r²SCAN single point, 5 runs (12 atoms): from 14 s (48 k-points, spin-polarised) to 45 s (192 k-points, spin-polarised, light settings) on 4 vCPUs, summing to 2.4 min.", "Our DFT code, r²SCAN relaxation, 2 runs (12 atoms): 13 s (243 k-points, 5 steps) and 18 s (480 k-points, 6 steps) on 16 vCPUs (AMD EPYC).", "Our DFT code, r²SCAN single point with band energies (12 atoms, 240 k-points, bands at 192 k-points): 14 s on 16 vCPUs (AMD EPYC).", "Our DFT code, r²SCAN single point with density of states (12 atoms, 135 k-points, 1,080-point k-mesh for the density of states): 14 s on 16 vCPUs (AMD EPYC).", "Our DFT code, r²SCAN+SOC single point with density of states (12 atoms, 135 k-points, 1,080-point k-mesh for the density of states): 45 s on 16 vCPUs (AMD EPYC).", "Together these used 38 vCPU-minutes."]}}